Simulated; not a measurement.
{"formula": "Fe5SiB2", "space_group": "I4/mcm", "property": "surface energy and work function", "of": {"face": "(1 0 1)", "terminations": ["Si, with Fe at 0.27 Å beneath it as cut", "Fe, with B at 0.37 Å beneath it as cut"]}, "method": {"name": "r²SCAN on a slab", "program": "dft", "known_error": "In our r²SCAN tests on four faces of Fe and Ni, work functions were 0.25 to 1.0 eV too low, and Fe's mean surface energy matched measurement; other magnets' are untested."}, "notes": ["The slab was started in the crystal's magnetic order, and no other was tried at the face.", "The surface stress is rough: in our test on one face of a metal, it went from 0.8 to 1.9 N/m with the mesh and the thickness.", "The moments are sizes, for each element's outermost atoms, however deep those lie. Each is within a sphere whose radius is about 0.4 of its atom's shortest bond, so a change in that bond at the face changes the value by that alone.", "The slab's two sides differ, so its energy and stress are their means, and any pair of numbers is in the order of the terminations.", "The slab is bare and stoichiometric. A learned potential (PET-OMat) chose its cut and starting positions, from which r²SCAN relaxed it, with its middle held. A reconstruction may have been missed, and no other thickness was tried.", "The remaining notes are on the crystal's structure and ground state.", "r²SCAN can give a metal moments that are too large, or that the real one lacks, and can choose the wrong order."], "structure": {"cell": {"a": 5.549, "c": 10.262}, "sites": [["Fe", "4c", 0, 0, 0], ["Fe", "16l", 0.1683, 0.6683, 0.1381], ["Si", "4a", 0, 0, 0.25], ["B", "8h", 0.3825, 0.8825, 0]], "relaxed_in": "r²SCAN", "starting_structure": "a calculated one from the Materials Project", "slab": {"atoms": 48, "thickness_A": 14.6, "surface_cell": {"a": 5.55, "b": 6.46, "gamma": 115.4}}}, "values": {"mean_surface_energy_J_per_m2": 2.66, "work_function_eV": [4.7, 4.26], "mean_tensile_surface_stress_averaged_over_directions_N_per_m": 2.3, "outer_atoms_move_out_from_slab_middle_A": [{"Si": 0.04}, {"Fe": -0.13}], "moment_within_spheres_of_topmost_atoms_μB": [{"Fe": 2.67}, {"Fe": 2.82}], "their_moment_within_spheres_in_the_crystal_μB": [{"Fe": 2.29}, {"Fe": 2.29}]}, "ground_state": {"method": "r²SCAN", "program": "dft", "energy_above_hull_meV_per_atom": 0, "magnetic_order": "ferromagnetic"}, "notes_on_the_results": {"notes": ["The cut breaks 37.1 Fe–Fe (2.50 to 2.92 Å), 24.7 Fe–B (2.15 to 2.22 Å) and 15.4 Fe–Si (2.36 to 2.57 Å) bonds per nm², for the two new faces together.", "Another cut of this face gives 2.66 J/m².", "Another cut of this face gives 2.59 J/m², as the mean of its two sides."]}, "run_times": {"this_property": ["The learned potential PET-OMat, first guess at the structure, which DFT may not use (16 atoms): 8 s on 4 vCPUs (Intel Xeon).", "The learned potential PET-OMat, screening and relaxations of candidate slabs, 3 runs (at most 96 atoms): from 64 s (1 face) to 2.6 min (13 faces) on 16 vCPUs, summing to 5.5 min.", "r²SCAN relaxation in a fixed cell, 7 runs (spin-polarised, cell with vacuum): from 2.8 min (32 atoms, 49 k-points, 4 steps) to 5.0 h (96 atoms, 28 k-points, 6 steps) on 16 vCPUs, summing to 11 h.", "r²SCAN single point, 10 runs (spin-polarised): from 2.6 min (32 atoms, 100 k-points, cell with vacuum) to 24 min (48 atoms, 90 k-points, cell with vacuum) on 16 vCPUs, summing to 1.8 h.", "r²SCAN single point, 3 runs (spin-polarised): from 7.2 min (32 atoms, 765 k-points) to 67 min (96 atoms, 45 k-points, cell with vacuum) on 32 vCPUs (AMD EPYC), summing to 98 min.", "Together these used 251 vCPU-hours.", "These runs were for 7 cuts of its faces together."]}}